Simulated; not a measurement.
{"formula": "CsC2N5", "space_group": "C2/c", "property": "elastic stiffness", "method": {"name": "r²SCAN, from the stresses under strains of about 1% with the atoms relaxed, at 0 K", "program": "dft", "known_error": "In our tests of r²SCAN on semiconductors and insulators without moments, the bulk modulus was typically 6% from the measured one (167 crystals), and the shear modulus 4%, mostly too high (57)."}, "notes": ["The constants are the independent ones, in Voigt's notation, with x along a and y in the plane of a and b.", "The first three moduli are a polycrystal's, as Hill's means of Reuss's and Voigt's bounds, and they give the sound speeds and the Debye temperature. The hydrostatic bulk modulus is a single crystal's, in the limit of zero pressure. The minimum conductivity is Cahill's estimate of what vibrations alone would carry in the same solid fully disordered, at high temperature, and isn't the crystal's.", "An elastically stable crystal can still have unstable vibrations.", "The remaining notes are on the crystal's structure and ground state.", "The gap in r²SCAN is typically 20 to 30% too narrow, by our tests."], "caution": "Some of these results are doubtful; see the notes after them.", "structure": {"cell": {"a": 8.424, "b": 11.095, "c": 6.908, "beta": 120.76}, "sites": [["Cs", "4e", 0, 0.1122, 0.25], ["C", "4e", 0, 0.5779, 0.25], ["C", "4e", 0, 0.7052, 0.25], ["N", "4e", 0, 0.8095, 0.25], ["N", "8f", 0.0871, 0.3981, 0.2758], ["N", "8f", 0.147, 0.4894, 0.7937]], "relaxed_in": "r²SCAN", "starting_structure": "a measured one from the Crystallography Open Database"}, "values": {"bulk_modulus_GPa": 14.8, "shear_modulus_GPa": 6.3, "young_modulus_GPa": 16.6, "poisson_ratio": 0.31, "elastically_stable": true, "elastic_constants_GPa": {"C11": 27.4, "C12": 9.7, "C13": 8.5, "C22": 49.3, "C23": 7.2, "C33": 18.2, "C44": 4.3, "C55": 6.5, "C66": 3.2, "C15": 3.2, "C25": 0.0, "C35": 1.7, "C46": 0.9}, "density_g_per_cm3": 2.72, "hydrostatic_bulk_modulus_GPa": 13.4, "bulk_modulus_bounds_GPa": [13.4, 16.2], "shear_modulus_bounds_GPa": [5.2, 7.4], "universal_anisotropy_index": 2.3, "bulk_over_shear_modulus": 2.33, "young_moduli_along_x_y_z_GPa": [21.6, 44.5, 15.1], "linear_compressibilities_along_x_y_z_per_TPa": [22.4, 9.63, 42.7], "longitudinal_sound_speed_km_per_s": 2.92, "transverse_sound_speed_km_per_s": 1.53, "mean_sound_speed_km_per_s": 1.71, "debye_temperature_K": 196, "minimum_lattice_thermal_conductivity_W_per_m_K": 0.5}, "ground_state": {"method": "r²SCAN", "program": "dft", "energy_above_hull_meV_per_atom": 246, "magnetic_order": "none"}, "notes_on_the_results": {"notes": ["The crystal is so anisotropic that its polycrystal's shear modulus, and what follows from that, is only a rough guide."]}, "run_times": {"this_property": ["r²SCAN relaxation in a fixed cell for the elastic constants, 5 runs (16 atoms, 80 k-points): from 16 s (5 steps) to 50 s (8 steps) on 4 vCPUs, summing to 2.4 min.", "r²SCAN relaxation in a fixed cell for the elastic constants, 3 runs (16 atoms, 80 k-points): from 13 s (7 steps) to 25 s (9 steps) on 16 vCPUs (AMD EPYC), summing to 51 s.", "r²SCAN relaxation in a fixed cell for the elastic constants (16 atoms, 80 k-points, 8 steps): 4 s on one H100 GPU.", "Together these used 23 vCPU-minutes and 4 s of an H100."]}}